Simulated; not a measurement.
{"formula": "C14H12N2O6Zn", "space_group": "C2/c", "property": "Bader charges", "method": {"name": "r²SCAN+rVV10, with Bader's analysis of the density", "program": "our DFT code", "known_error": "In our tests on over 100 crystals, our DFT code's and VASP's mean charges of an element differed by 0.01 e in the median, and by about 0.3 e at most, in perchlorates, where our DFT code's match a calculation with all the electrons."}, "notes": ["Sites are numbered by element in the order of the structure's list, and are given only where an element's atoms differ by 0.05 e or more.", "A Bader charge is not an oxidation state: in a salt it's usually smaller, and in an alloy it also counts how the atoms share the space.", "Our own script averages the atoms' charges, and gives any maximum of the density on a bond between two like atoms of a non-metal or metalloid to those atoms.", "The remaining notes are on the crystal's structure and ground state.", "The gap in r²SCAN+rVV10 is typically 20 to 30% too narrow, by our tests."], "values": {"mean_charges_e": {"N": -0.5, "H": 0.28, "Zn": 1.41, "C": 0.28, "O": -1.27}, "charges_of_unlike_sites_e": {"H1": 0.67, "H2": 0.64, "H3": 0.08, "H4": 0.09, "H5": 0.1, "H6": 0.08, "C1": 1.67, "C2": -0.02, "C3": 0.0, "C4": -0.03, "C5": -0.01, "C6": -0.03, "C7": 0.36}, "mean_basin_volumes_Å3": {"N": 13.6, "H": 4.4, "Zn": 10.4, "C": 9.8, "O": 15.5}}, "structure": {"cell": {"a": 21.91, "b": 4.849, "c": 12.077, "beta": 91.23}, "sites": [["N", "8f", 0.2503, 0.1966, 0.4526], ["H", "8f", 0.0374, 0.2604, 0.4328], ["H", "8f", 0.0511, 0.1012, 0.3182], ["H", "8f", 0.0839, 0.1591, 0.944], ["H", "8f", 0.1606, 0.0803, 0.2722], ["H", "8f", 0.161, 0.5091, 0.8993], ["H", "8f", 0.2366, 0.4393, 0.2291], ["Zn", "4e", 0, 0.5481, 0.25], ["C", "8f", 0.0722, 0.1223, 0.6373], ["C", "8f", 0.118, 0.0917, 0.11], ["C", "8f", 0.1185, 0.2142, 0.0051], ["C", "8f", 0.1607, 0.1741, 0.1908], ["C", "8f", 0.1612, 0.4134, 0.9802], ["C", "8f", 0.2034, 0.3742, 0.1667], ["C", "8f", 0.2041, 0.4949, 0.0616], ["O", "8f", 0.0372, 0.2751, 0.3506], ["O", "8f", 0.0384, 0.2353, 0.5665], ["O", "8f", 0.0682, 0.186, 0.7407]], "relaxed_in": "r²SCAN+rVV10", "starting_structure": "a measured one from the Crystallography Open Database"}, "ground_state": {"method": "r²SCAN+rVV10", "program": "our DFT code", "energy_above_hull_meV_per_atom": 207, "magnetic_order": "none"}, "run_times": {"this_property": ["Our DFT code, r²SCAN+rVV10 single point with Bader charges (70 atoms, 81 k-points): 39 s on 16 vCPUs (AMD EPYC)."]}}